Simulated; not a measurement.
{"formula": "MgGa2O4", "space_group": "P4_122", "property": "second-order optical susceptibility", "method": {"name": "the symmetry of the structure as r²SCAN relaxed it, within 0.03 Å", "program": "dft", "known_error": "It is exact for that structure, but the relaxation can lose a weak distortion, and can't find one that the starting structure's symmetry forbids."}, "notes": ["It is zero at low frequency, since the point group allows only d₁₄ = −d₂₅, which Kleinman's symmetry forbids there. At higher frequencies d₁₄ needn't be zero.", "The remaining notes are on the crystal's structure and ground state.", "The gap in r²SCAN is typically 20 to 30% too narrow, by our tests."], "values": {"powder_d_pm_per_V": 0.0, "largest_d_with_pump_and_harmonic_polarised_alike_pm_per_V": 0.0}, "structure": {"cell": {"a": 5.849, "c": 8.264}, "sites": [["Mg", "4a", 0, 0.2448, 0], ["Ga", "4b", 0.5, 0.2427, 0], ["Ga", "4c", 0.2533, 0.2533, 0.375], ["O", "8d", 0.0106, 0.2579, 0.751], ["O", "8d", 0.258, 0.4865, 0.9899]], "relaxed_in": "r²SCAN", "starting_structure": "a calculated one from the Open Quantum Materials Database"}, "ground_state": {"method": "r²SCAN", "program": "dft", "energy_above_hull_meV_per_atom": 0, "magnetic_order": "none"}}